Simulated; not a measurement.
{"formula": "YSc2N3", "space_group": "P-3m1", "property": "point defect", "of": {"defect": "Co on Sc's site"}, "method": {"name": "HSE06 supercell at one k-point, with the atoms held where r²SCAN left them after a search in PBEsol, and corrected for its size", "program": "VASP 6.6.1, with our DFT code for the band gap and the permittivities, and pydefect 0.10.1 for the correction", "known_error": "Twelve levels of V to Ni in five semiconductors, none an oxide or halide, lay 0.2 eV too near the valence band on average and up to 0.75."}, "notes": ["Where Co has a partly filled d or f shell, its levels are less sure, since its structures and spins come from semilocal functionals, and a hybrid too can misplace such a shell.", "An electron that might trap itself beside it wasn't sought. Only the nearest neighbours are listed, so longer bonds may be left out."], "caution": "Some of these results are doubtful; see the notes after them.", "structure": {"cell": {"a": 3.278, "c": 8.029}, "sites": [["Y", "1a", 0, 0, 0], ["Sc", "2d", "1/3", "2/3", 0.3404], ["N", "1b", 0, 0, 0.5], ["N", "2d", "1/3", "2/3", 0.8198]], "relaxed_in": "r²SCAN", "starting_structure": "a calculated one from the Open Quantum Materials Database"}, "values": {"host_band_gap_eV": 0.91}, "ground_state": {"method": "r²SCAN", "program": "our DFT code", "energy_above_hull_meV_per_atom": 54, "magnetic_order": "none"}, "notes_on_the_results": {"notes": ["Charges from +2 to −2 were calculated, in a supercell of 54 atoms whose images lie 9.8 Å apart. There, at one mean-value k-point, away from Γ, VASP relaxed 24 defect structures with PBEsol, and then, with r²SCAN, the best at each charge that the defect held. A relaxation stops, often at its first step in the second functional, once it is predicted to gain under 4 meV more in the first or 8 meV in the second, and that gain is counted. One that runs out of steps may have up to 50 meV left. The size correction (after Kumagai and Oba) uses a static permittivity of 59.", "VASP then ran HSE06 on three of the defect's structures and on the perfect cell, with the atoms held. Those are the states that were stable in r²SCAN or might become so, with any other spin that lay lowest in PBEsol but that neither of the two could hold, and the hybrid hasn't tested any other charge. The valence-band top is the perfect cell's highest level, moved by r²SCAN's step from its k-point to the true top, and the gap of 0.9 eV is HSE06's by our DFT code.", "As the Fermi level rises through the gap, the defect's charge seems to go from +1 to −1. (+1/−1) isn't settled: at a charge of 0, a further hole may well be held like the one before it, but this method can't show by how much. Whatever that state's energy, the charges +1 and −1 cross 0.03 eV above the valence-band top and 0.88 eV below the conduction-band bottom, so the acceptor level is at least that deep. The charge of +1 may not be stable at all, since the state at a charge of 0 may lie lower.", "Counting from the valence-band top, the study from r²SCAN's energies, in the same gap, has (+1/0) at 0.13 eV; (0/−1) at 0.66 eV.", "At a charge of −1, with three unpaired electrons and 87% of the atoms' spin on one Co, it has 6 N at 2.28 to 2.38 Å, where Sc had 6 N at 2.29 Å. At a charge of +1, with one unpaired electron and 68% of the atoms' spin on one Co, it has 6 N at 2.20 to 2.23 Å, where Sc had 6 N at 2.29 Å.", "These further numbers aren't settled. By HSE06's own states, at +1, 0 and −1, (0/−1) lies 0.07 eV inside the valence band.", "The remaining notes are on the crystal's structure and ground state.", "In r²SCAN, a gap as narrow as this crystal's is often half the real one, or less."]}, "run_times": {"this_property": ["Our DFT code, r²SCAN single point (6 atoms, 144 k-points): 7 s on 4 vCPUs (Intel Xeon Platinum 8488C).", "Our DFT code, HSE06 single point with band energies (6 atoms, 243 k-points, bands at 1 k-point): 19 s on 16 vCPUs (AMD EPYC).", "Our DFT code, r²SCAN single point with band energies (6 atoms, 243 k-points, bands at 4 k-points): 4 s on 4 vCPUs (Intel Xeon 6975P-C).", "Our DFT code, r²SCAN DFPT Γ-point phonons, permittivity and Born charges with their ground state (6 atoms, 400 k-points, 1,176-point k-mesh for the density and further k-points of its own for the field's response): 26 s on 16 vCPUs (AMD EPYC).", "pydefect, finite-size charge corrections, 30 runs: 2 to 4 s each on 4 vCPUs, summing to 75 s.", "Its runs, timed or not, include those on the perfect crystal, and the semilocal search for the defect's structures."]}}